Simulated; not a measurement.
{"formula": "Ba6Ag2Al", "space_group": "Fmmm", "property": "magnetic ground state among collinear orders", "method": {"name": "r²SCAN+rVV10", "program": "dft", "known_error": "On metals with no moment on V to Ni or in an f shell in our tests, it told rightly whether a magnet has a net moment or is an antiferromagnet in 4 of 7, gave moments to 7 of 18 that have no magnetic order, and made weak magnets' moments several times too large. Its competing phases and elements may have used any of our builds. Put on one zero, their energies agreed within 0.13 meV per atom in nine of ten, but about one magnetic run in fifty ended in another state."}, "notes": ["The moments are spins alone, and a site's is that within a sphere whose radius is about 0.4 of its atom's shortest bond.", "The polarisation is averaged over about 0.1 eV, and is negative since it favours the spin of the negative moments.", "This is the lowest state found from two collinear starts."], "caution": "Some of these results are doubtful; see the notes after them.", "structure": {"cell": {"a": 5.851, "b": 15.304, "c": 17.473}, "sites": [["Ba", "8h", 0, 0.371, 0], ["Ba", "16m", 0, 0.125, 0.1683], ["Ag", "8i", 0, 0, 0.3387], ["Al", "4a", 0, 0, 0]], "relaxed_in": "r²SCAN+rVV10", "starting_structure": "a calculated one from the Alexandria database"}, "values": {"magnetic_order": "ferromagnetic", "kind_of_order_is_decided_in_this_method": false, "net_moment_μB_per_formula_unit": 0.04, "magnetisation_T": 0.001, "site_moments_μB": {"Al": -0.06}, "spin_polarisation_at_fermi_level_percent": -3}, "ground_state": {"method": "r²SCAN+rVV10", "program": "dft", "energy_above_hull_meV_per_atom": 17}, "notes_on_the_results": {"notes": ["The magnetic order is undecided, since no order with opposed spins was tried. The values are for parallel spins. DFT often gives a metal weak moments that the real one lacks, so this one's may not be real."]}}